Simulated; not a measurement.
{"formula": "HfNi5P4", "space_group": "Immm", "property": "electric field gradients and quadrupole couplings", "method": {"name": "r²SCAN", "program": "our DFT code", "known_error": "In our tests on 74 crystals, 83 quadrupole couplings of various elements lay typically 10% from the measured ones, and within 25% four times in five, though small ones can be far off."}, "notes": ["The gradients are for atoms at rest. Vzz is the tensor's principal value of largest size. A coupling is the size of eQVzz/h, for the isotope's tabulated quadrupole moment Q (Stone, IAEA, INDC(NDS)-0833, 2021). A site's number counts its element's sites in the structure's order.", "Spin–orbit coupling is left out, which can move the gradients at and beside Hf. In our tests it moved some heavy elements' by next to nothing, and Bi's in Bi₂Se₃ by over half."], "caution": "Some of these results are doubtful; see the notes after them.", "structure": {"cell": {"a": 3.592, "b": 6.38, "c": 11.706}, "sites": [["Hf", "2a", 0, 0, 0], ["Ni", "2d", 0.5, 0, 0.5], ["Ni", "8l", 0, 0.3069, 0.3209], ["P", "4h", 0, 0.1953, 0.5], ["P", "4i", 0, 0, 0.234]], "relaxed_in": "r²SCAN", "starting_structure": "a calculated one from the Alexandria database"}, "values": {"sites": {"Hf": {"Vzz_1e21_V_per_m2": 9.15, "asymmetry": 0.05, "Vzz_axis": "along b", "isotope": "177Hf", "quadrupole_coupling_size_MHz": 745, "highest_NQR_line_MHz": 160}, "Ni1": {"Vzz_1e21_V_per_m2": -5.13, "asymmetry": 0.57, "isotope": "61Ni", "quadrupole_coupling_size_MHz": 20.1, "highest_NQR_line_MHz": 10.6}, "Ni2": {"Vzz_1e21_V_per_m2": -2.17, "asymmetry": 0.46, "isotope": "61Ni", "quadrupole_coupling_size_MHz": 8.5, "highest_NQR_line_MHz": 4.39}, "P1": {"Vzz_1e21_V_per_m2": 4.51, "asymmetry": 0.88}, "P2": {"Vzz_1e21_V_per_m2": -3.03, "asymmetry": 0.13}}}, "ground_state": {"method": "r²SCAN", "program": "our DFT code", "energy_above_hull_meV_per_atom": 75, "magnetic_order": "none"}, "notes_on_the_results": {"notes": ["The gradient at Ni1 and Ni2 is less sure than the known error says. In our repeats of gradients over 0.3 × 10²¹ V/m² that passed our other checks, our DFT code's and VASP's sizes differed by over a quarter at 17 of 48 sites of Ni and 12 of 44 of Ir, against 4% of all others.", "At Ni1, Ni2, P1 and P2, a coarser mesh of k-points may change the gradient by up to a quarter, or by 0.04 × 10²¹ V/m² where it is small.", "Where the asymmetry is near 1, Vzz's sign and axis say little."]}, "run_times": {"this_property": ["Our DFT code, r²SCAN single point with electric field gradients, 2 runs (10 atoms): 18 s (1,500 k-points) and 30 s (3,072 k-points) on 16 vCPUs (AMD EPYC)."]}}